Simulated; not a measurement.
{"formula": "FeCuSb4", "space_group": "P2/m", "property": "Mössbauer parameters", "of": {"nucleus": "121Sb"}, "method": {"name": "r²SCAN", "program": "dft", "known_error": "In our tests its isomer shifts missed 16 measured ones by 0.5 mm/s on average, and its quadrupole couplings missed 83 measured ones of various elements, three of them Sb's, by 10% in the median."}, "notes": ["The parameters are for atoms at rest. Velocities are for the γ ray of 37.13 keV. The coupling is eQVzz, for the ground level's tabulated quadrupole moment Q of −543 mb (Stone, IAEA, INDC(NDS)-0833, 2021). A site's number counts its element's sites in the structure's order.", "The hyperfine field rests on the calculated magnetic order, leaves out its orbital and dipolar parts, and isn't given as a value. At Sb in Pd₂MnSb it was 15% too large (Phys. Rev. C 13, OSTI 7362589).", "The isomer shift is against InSb, from the density at the nucleus by a straight line that is fitted to the measured shifts of 16 sites. In our tests that line put InSb itself at +0.47 mm/s, and not at zero. How well it ranks similar crystals hasn't been tested.", "Spin–orbit coupling is left out, which can move the gradients at and beside Sb. In our tests it moved some heavy elements' by next to nothing, and Bi's in Bi₂Se₃ by over half.", "The gradients are those of the magnetic state, whose order, uneven filling of the orbitals or slight distortion can give a site a gradient or an asymmetry that the structure's symmetry forbids.", "A range runs over a site's atoms, which the magnetic state makes differ.", "The remaining notes are on the crystal's structure and ground state.", "r²SCAN puts the magnetic metals Cr, Fe and Co too low in energy beside many of their compounds, so one that has been made can seem unstable, most of all where that element is among its competing phases.", "r²SCAN can give a metal moments that are too large, or that the real one lacks, and can choose the wrong order."], "caution": "The crystal's structure or ground state is in some doubt; see the notes after the results.", "structure": {"cell": {"a": 5.45, "b": 3.775, "c": 6.485, "beta": 89.76}, "sites": [["Fe", "1a", 0, 0, 0], ["Cu", "1h", 0.5, 0.5, 0.5], ["Sb", "2m", 0.1982, 0, 0.6462], ["Sb", "2n", 0.2867, 0.5, 0.1352]], "relaxed_in": "r²SCAN", "starting_structure": "a calculated one from the Open Quantum Materials Database"}, "values": {"sites": {"Sb1": {"isomer_shift_mm_per_s": {"from": -1.35, "to": -1.33}, "quadrupole_coupling_mm_per_s": 8.28, "Vzz_1e21_V_per_m2": -18.9, "asymmetry": 0.04, "Vzz_axis": "towards a neighbouring Fe", "contact_hyperfine_field_T": null}, "Sb2": {"isomer_shift_mm_per_s": {"from": -0.98, "to": -0.93}, "quadrupole_coupling_mm_per_s": -6.07, "Vzz_1e21_V_per_m2": 13.8, "asymmetry": 0.14, "contact_hyperfine_field_T": null}}, "mean_isomer_shift_mm_per_s": -1.15}, "ground_state": {"method": "r²SCAN", "program": "dft", "energy_above_hull_meV_per_atom": 91, "magnetic_order": "antiferromagnetic", "kind_of_order_is_decided_in_this_method": false}, "notes_on_the_results": {"notes": ["At Sb1 the calculation gives a contact hyperfine field of size 10.4 T.", "At Sb2 the calculation gives a contact hyperfine field of size 8.8 to 14.6 T.", "By Löwdin's projections, Sb1's valence shell holds 1.77 s and 3.39 p electrons, of which the p orbital along the axis of Vzz holds 1.23 electrons, and the two across it 1.08 each on average; Sb2's valence shell holds 1.76 s and 3.41 p electrons, of which the p orbital along the axis of Vzz holds 1.03 electrons, and the two across it 1.19 each on average. These counts move charge from anions to cations, so they compare only between sites with like neighbours, and to about 0.03 electron. In our tests an imbalance of under 0.2 electron followed the gradient poorly. In a few test crystals an s electron was worth about −19 mm/s of shift, and a p electron +1.", "The remaining notes are on the crystal's structure and ground state.", "The magnetic order is undecided, since the lowest states are too close to rank with confidence.", "In its magnetic order, a distortion shifts atoms by up to 0.01 Å, which is averaged out in the structure that is given."]}, "run_times": {"this_property": ["r²SCAN single point with electric field gradients, 2 runs (24 atoms, spin-polarised): 1.9 min (160 k-points) and 2.8 min (364 k-points) on 16 vCPUs (AMD EPYC).", "r²SCAN single point (24 atoms, 162 k-points, spin-polarised): 2.1 min on 16 vCPUs (AMD EPYC).", "Together these used 1.8 vCPU-hours."]}}